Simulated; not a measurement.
{"what": "the B 1s, Ti 2p, Hf 4f and O 1s XPS lines at a defect", "defect": "interstitial B", "place": "in the electrode's outer plane at interface 1", "stack": "monoclinic HfO₂(001) between Ti₃AlC(001) electrodes", "series": ["XPS lines: Interstitials at interface 1, in a stack of monoclinic HfO₂(001) between Ti₃AlC(001) electrodes, by the element"], "model": "The clean cell has 276 atoms and an area of 132 Å², with sides of 11.5 and 11.6 Å. It repeats the electrode and the oxide with no vacuum, so it's a shorted capacitor with two interfaces, whose outer planes of metal are 18.8 Å apart. The electrode is 5 atomic planes of cubic antiperovskite Ti₃AlC(001), ending in its planes of Ti and Al, as a stand-in for TiAlC. It's strained by −1.7% and −3.0% in the plane, to fit the oxide, which has r²SCAN's lattice. The oxide has its exact formula, with no further oxygen for the electrode. From interface 1 to 2, its planes of 10 cations have 10, 20, 20, 20, 20, 20 and 10 O atoms before, between and after them. The learned potential PET-MAD annealed its faces from 2200 K, with springs that kept the electrode whole and the layers from mixing. r²SCAN took the lowest of 2 such stacks, tried 14 local disturbances on it (none of the last round lowered it by over 0.06 eV), and relaxed its atoms and period. It is one model, and a real interface has many structures.", "method": "XPS binding energies by ΔSCF in VASP 6.6.1, with plane waves to 420 eV and PAW potentials, in the meta-GGA r²SCAN, the meta-GGA LAK and the GGA PBEsol, each self-consistent. A binding energy is the total energy with one core electron taken from one atom, less the ground state's, with the atoms held. The valence electrons relax about the hole. The hole is spherical and has no spin, and the other core electrons are frozen, so there are no multiplets, spin–orbit splittings, satellites or widths. The structures were relaxed beforehand in our DFT code's r²SCAN. The runs have the one k-point (¼, ¼, 0), 0.2 eV of Gaussian smearing and no spin. The electron goes to the Fermi level, so the cell stays neutral. The hole's periodic images are removed by this study's own model of a Gaussian charge between grounded plates, with the oxide's calculated optical permittivity. The metal's electrons screen the hole, partly on its own atom, whose gain is counted in the bands within about 1 eV of the Fermi level. Holes are made only in the metal and within about 5.5 Å of it, since in so small a cell a further one and its images can pull the oxide's conduction band down to the Fermi level. The defect has the lowest form that a search found near its site, from starts that were built by rule or proposed by learned potentials. It's named as it was built, and its bonds show what it became. Only a few of the added and near atoms have a hole. Most near ones were picked for a bond to an added atom or for the largest change of their potential in our DFT code, so they aren't typical. The Fermi level sets its charge. Its own images are removed by that model too, with the static permittivity and a charge that is fitted to the far atoms' levels. The PAW files are Al_GW, B_GW, C, Hf_sv_GW, O and Ti_sv. Where mixing didn't settle, a run went on by direct minimisation, and any error from FEXCP is that first try's.", "known_errors": "Against measurements, this study's HSE06 values (r²SCAN's at metals) were off on average by 0.32 eV (28.4%) in 55 shifts of atoms at interfaces or defects (with the right sign in 50 of the 51 of 0.3 eV or more), 0.33 eV (12.1%) in 16 shifts between layers (with the right sign in 16 of the 16 of 0.3 eV or more) and 0.42 eV (42% of a typical shift of 1 eV) in 38 lines counted from another element's or from a metal's Fermi level. Our marks are 25% with nine right signs in ten for each of the first two groups, and 0.5 eV for the third. By those, the first misses. Without GeO₂'s values, whose miss led us to change Ge's PAW file, the first group was 0.29 eV (26.6%) off, and the first misses. 49 more measured values have no calculated one. A measured peak's assignment to a bonding is itself often inferred, and some were measured on another shell, as Ga's and Ge's 3d. Of the shifts in the first two groups, O's 12 were 0.50 eV (32.1%) off. As a test of the frozen core, HSE06's shifts between gas molecules were set against all-electron ΔSCF in PySCF: B 1s was, in one shift, 0.33 eV (7%) too large; Ti 2p was, in one shift, 0.29 eV (7%) too large; Hf 4f was, on average over 3 shifts, 0.29 eV (21%) too large; O 1s was, on average over 15 shifts, 0.02 eV (1%) off. The oxide's binding energies include this model's interface dipole, and are probably too high: against 18 measurements, such stacks' barriers for electrons in our DFT code's HSE06 were 0.8 eV off on average (25%) with oxidised interfaces and 1.3 eV (42%) with stoichiometric ones, mostly too low. In r²SCAN, in two stacks on Ru, a 4 × 4 mesh of k-points lowered the metal's line by 0.12 to 0.13 eV, which can be most of a metal atom's shift, and six of the oxide's by up to 0.06 eV (6% of a shift of 1 eV). In four stacks, twice the area moved eight of the oxide's lines by −0.07 to +0.12 eV. It raised most those whose hole draws part of an electron into the oxide, as happens where the barrier is low. ", "notes": ["No value is given where the hole and its periodic images pull an empty level of the oxide down to the Fermi level, and so draw electrons from the metal, which sudden photoemission need not do. That is so in r²SCAN, LAK and PBEsol for Hf137 in the clean stack and Hf140 in the clean stack.", "A hole within 3.5 Å of the metal can take much of an electron from it. Its value is then that of this well-screened state, which lies up to about 1 eV under the poorly screened one, may hold only part of the line's intensity, and doesn't count in a mean line. That is so in r²SCAN, LAK and PBEsol for Hf258 in the clean stack, Hf110 in the clean stack and Hf110 with the defect.", "With spin, our DFT code's r²SCAN gives some of the clean stack's atoms moments of up to 0.7 μB, which these runs lack."], "conventions": "A shift is positive where the binding energy is higher, and counts from a layer's mean line in the clean stack: Ti 2p from that of the electrode and Hf 4f and O 1s from that of the monoclinic HfO₂(001). A mean line is that of the layer's regular inner atoms, with their mean initial state and the mean screening of up to three of them. In the oxide they are those 3 to 5.5 Å from the metal, which screens them more than it would a thick film, and so unevenly that this zero is uncertain by a few tenths of an eV. A shift's initial-state part is that of the core's Kohn–Sham level in the ground state, and its final-state part is the rest, which comes from how the hole is screened. Each binding energy is calculated as a difference from the same line in a gas, and put on an absolute scale by the measured B 1s at 202.85 eV in BF₃ (as given in Beach, Lawrence Berkeley Laboratory report LBL-19459, 1985), Ti 2p₃/₂ at 465.4 eV in TiCl₄ (as given in Kahk, Faraday Discuss., 236, 364, 2022) and O 1s at 539.9 eV in H₂O (as given in Huang, J. Chem. Theory Comput., 20, 7990, 2024). A shift uses no measured value. Bader charges are our DFT code's, in r²SCAN, without the hole. Atoms keep their numbers in the clean stack. A depth counts from the plane that divides two layers, which an interface's own atoms can lie on either side of. Added atoms follow the last. A change is an atom's binding energy with the defect, less its own in the clean stack. Places in Å count from the defect's centre, with z across the layers.", "mean_lines_of_the_clean_stack": [{"line": "Ti 2p", "layer": "electrode", "inner_atoms": 10, "of_which_a_hole_counts_in_the_mean": 1, "shift_eV": "the zero", "Ti 2p₃/₂ binding energy from the Fermi level, eV": {"r²SCAN": 454.18, "LAK": 454.11, "PBEsol": 454.59}, "standard_deviation_of_their_initial_state_shifts_in_PBEsol_eV": 0.14}, {"line": "Hf 4f", "layer": "monoclinic HfO₂(001)", "inner_atoms": 15, "of_which_a_hole_counts_in_the_mean": 0, "shift_eV": "the zero", "standard_deviation_of_their_initial_state_shifts_in_PBEsol_eV": 0.2}, {"line": "O 1s", "layer": "monoclinic HfO₂(001)", "inner_atoms": 40, "of_which_a_hole_counts_in_the_mean": 3, "shift_eV": "the zero", "O 1s binding energy from the Fermi level, eV": {"r²SCAN": 531.75, "LAK": 531.73, "PBEsol": 531.76}, "standard_deviation_of_their_initial_state_shifts_in_PBEsol_eV": 0.21, "part of the line that is screening by the other layers, in the continuum model, eV": -0.27}], "the_same_atoms_in_the_clean_stack": [{"atom": "Ti90", "place": "in the electrode's outer plane at interface 1", "bonds_angstrom": {"O103": 2.103, "C73": 2.166, "Al94": 2.756, "Al89": 2.784, "Al96": 3.037, "Al91": 3.097}, "bader_charge": 1.14, "Ti 2p shift, eV": {"r²SCAN": 0.3, "LAK": 0.31, "PBEsol": 0.28}, "parts_of_PBEsol's_shift_eV": {"initial_state": 0.5, "final_state": -0.22}, "Ti 2p₃/₂ binding energy from the Fermi level, eV": {"r²SCAN": 454.48, "LAK": 454.42, "PBEsol": 454.87}}, {"atom": "Hf110", "place": "2.7 Å into the monoclinic HfO₂(001) from the electrode's outer plane at interface 1", "bonds_angstrom": {"O119": 1.983, "O104": 2.008, "O125": 2.058, "O100": 2.093, "O130": 2.253}, "bader_charge": 2.35, "Hf 4f binding energy from the Fermi level, less that of gaseous HfF₄ from the vacuum, eV": {"r²SCAN": -9.16, "LAK": -9.04, "PBEsol": -8.99}, "its_gain_of_electrons_with_the_hole_in_r²SCAN": 0.72}, {"atom": "O104", "place": "2.1 Å into the monoclinic HfO₂(001) from the electrode's outer plane at interface 1", "bonds_angstrom": {"Hf110": 2.008, "Hf114": 2.045, "Ti92": 2.086}, "bond_angles_degrees": [91, 131, 135], "bader_charge": -1.36, "O 1s shift, eV": {"r²SCAN": -0.8, "LAK": -0.84, "PBEsol": -0.69}, "parts_of_PBEsol's_shift_eV": {"initial_state": -0.25, "final_state": -0.44}, "O 1s binding energy from the Fermi level, eV": {"r²SCAN": 530.94, "LAK": 530.88, "PBEsol": 531.07}, "its_gain_of_electrons_with_the_hole_in_r²SCAN": -0.01}], "with_the_defect": [{"place": "0.6 Å outside the electrode's outer plane at interface 1", "new_bonds_angstrom": {"Ti74–B277": 2.41, "Ti90–B277": 2.23, "Al91–B277": 2.12, "Ti92–B277": 2.27, "Al96–B277": 2.12, "Hf110–B277": 2.58}, "atoms_with_a_hole": [{"atom": "B277", "which": "added", "place": "0.6 Å outside the electrode's outer plane at interface 1", "bonds_angstrom": {"Al96": 2.115, "Al91": 2.119, "Ti90": 2.227, "Ti92": 2.266, "Ti74": 2.407, "Hf110": 2.582}, "bader_charge": -2.64, "B 1s binding energy from the Fermi level, eV": {"r²SCAN": 186.7, "LAK": 186.81, "PBEsol": 187.46}}, {"atom": "Ti90", "which": "bonded to the added B", "place": "in the electrode's outer plane at interface 1", "bonds_angstrom": {"O103": 2.154, "C73": 2.155, "B277": 2.227, "Al94": 2.78, "Al89": 2.881}, "bader_charge": 1.32, "Ti 2p shift, eV": {"r²SCAN": 0.28, "LAK": 0.3, "PBEsol": 0.25}, "parts_of_PBEsol's_shift_eV": {"initial_state": 0.29, "final_state": -0.04}, "Ti 2p₃/₂ binding energy from the Fermi level, eV": {"r²SCAN": 454.46, "LAK": 454.41, "PBEsol": 454.83}, "change_eV": {"r²SCAN": -0.02, "LAK": -0.01, "PBEsol": -0.04}, "parts_of_PBEsol's_change_eV": {"initial_state": -0.21, "final_state": 0.17}}, {"atom": "Hf110", "which": "bonded to the added B", "place": "2.6 Å into the monoclinic HfO₂(001) from the electrode's outer plane at interface 1", "bonds_angstrom": {"O119": 1.968, "O104": 2.02, "O100": 2.142, "O125": 2.157, "O130": 2.304, "B277": 2.582}, "bader_charge": 2.41, "Hf 4f binding energy from the Fermi level, less that of gaseous HfF₄ from the vacuum, eV": {"r²SCAN": -8.99, "LAK": -8.86, "PBEsol": -8.91}, "its_gain_of_electrons_with_the_hole_in_r²SCAN": 0.52, "change_eV": {"r²SCAN": 0.16, "LAK": 0.18, "PBEsol": 0.08}, "parts_of_PBEsol's_change_eV": {"initial_state": -0.07, "final_state": 0.15}}, {"atom": "O104", "which": "2.9 Å from the defect's centre", "place": "2.1 Å into the monoclinic HfO₂(001) from the electrode's outer plane at interface 1", "bonds_angstrom": {"Hf114": 2.006, "Hf110": 2.02, "Ti92": 2.111}, "bond_angles_degrees": [88, 132, 138], "bader_charge": -1.34, "O 1s shift, eV": {"r²SCAN": -1.06, "LAK": -1.1, "PBEsol": -0.96}, "parts_of_PBEsol's_shift_eV": {"initial_state": -0.56, "final_state": -0.4}, "O 1s binding energy from the Fermi level, eV": {"r²SCAN": 530.68, "LAK": 530.63, "PBEsol": 530.8}, "its_gain_of_electrons_with_the_hole_in_r²SCAN": -0.01, "change_eV": {"r²SCAN": -0.26, "LAK": -0.26, "PBEsol": -0.27}, "parts_of_PBEsol's_change_eV": {"initial_state": -0.31, "final_state": 0.04}}], "near_atoms_angstrom": {"B277": [0.0, 0.0, 0.0], "Al96": [-1.48, 1.41, -0.53], "Al91": [1.5, -1.41, -0.5], "Ti90": [1.42, 1.66, -0.42], "Ti92": [-1.39, -1.72, -0.49], "Ti74": [0.0, -0.04, -2.41], "Hf110": [-1.55, -0.35, 2.03], "O104": [-1.1, -2.25, 1.53], "O119": [0.1, 0.13, 2.98], "O100": [-2.48, 1.34, 1.09], "Hf113": [1.99, 0.42, 2.29], "O98": [2.67, -1.29, 1.03], "O103": [1.51, 2.28, 1.64], "C73": [1.43, 1.43, -2.56], "C76": [-1.46, -1.48, -2.6], "Ti72": [2.84, -0.04, -2.61], "Ti79": [-0.02, 2.84, -2.62]}, "PBEsol's initial-state changes of the near atoms' lines, with no hole, eV": {"Al96 2p": -0.12, "Al91 2p": -0.11, "Ti90 2p": -0.21, "Ti92 2p": -0.17, "Ti74 2p": -0.07, "Hf110 4f": -0.07, "O104 1s": -0.31, "O119 1s": 0.01, "O100 1s": -0.12, "Hf113 4f": 0.0, "O98 1s": -0.12, "O103 1s": -0.17, "C73 1s": -0.04, "C76 1s": -0.04, "Ti72 2p": 0.01, "Ti79 2p": -0.03}}], "agreement_of_the_functionals_on_the_changes": {"margin": 0.1, "all methods": {"on_each_atom's_sign": {"agree": 1, "disagree": 0, "too_close_to_tell": 2}, "on_each_pair's_order": {"agree": 3, "disagree": 0}}, "LAK against r²SCAN": {"on_each_atom's_sign": {"agree": 2, "disagree": 0, "too_close_to_tell": 1}, "on_each_pair's_order": {"agree": 3, "disagree": 0}, "mean_difference": 0.01, "mean_absolute_difference_as_percent_of_the_mean_size": 6.8, "mean_absolute_difference_in_changes_between_atoms_as_percent_of_their_mean_size": 4.8}, "PBEsol against r²SCAN": {"on_each_atom's_sign": {"agree": 1, "disagree": 0, "too_close_to_tell": 2}, "on_each_pair's_order": {"agree": 3, "disagree": 0}, "mean_difference": -0.0367, "mean_absolute_difference_as_percent_of_the_mean_size": 25.0, "mean_absolute_difference_in_changes_between_atoms_as_percent_of_their_mean_size": 16.7}}, "median minutes for one hole on 32 CPUs, with each functional starting from the last one's orbitals": {"PBEsol": 24.3, "r²SCAN": 15.6, "LAK": 17.5}, "run_times": ["single points of the ground state in VASP, in PBEsol, then r²SCAN, then LAK, 2 runs (276 to 277 atoms): 2,846 to 4,278 s each on 32 vCPUs (AMD EPYC, Intel Xeon).", "single points with a core hole in VASP, in PBEsol, then r²SCAN, then LAK, 14 runs (276 to 277 atoms): 1,689 to 7,673 s each on 32 vCPUs (AMD EPYC, Intel Xeon)."]}